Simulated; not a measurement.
{"formula": "ZnAu2O4", "space_group": "I4_1/a", "property": "large polarons", "method": {"name": "r²SCAN, by Fröhlich's model and Feynman's solution of it, from the band masses, the Born charges and the vibrations at Γ", "program": "dft", "known_error": "In our tests on six simple semiconductors and halides, the electrons' coupling lay within 20% of the value that follows from measurements in five (listed by Devreese, arXiv:cond-mat/0004497) and was half of it in CuCl (whose measured phonon we took from memory), and holes, edges of d or f bands and compounds of Pb, Bi or Po weren't tested."}, "notes": ["Spin–orbit coupling is left out. Where an edge is made of the levels of Au, other than s levels, it can change that carrier's mass severalfold, and the other values change with the mass.", "Masses are in electron masses, at the polar phonons' energy from each band edge, and α is the Fröhlich coupling. The model leaves out short-range forces, which can trap a carrier whatever its α.", "Here k is in the reciprocal vectors of the cell that is given.", "The remaining notes are on the crystal's structure and ground state.", "The gap of an oxide of Zn, Cd, In or tetravalent Sn in r²SCAN is often half the real one."], "caution": "Some of these results are doubtful; see the notes after them.", "values": {"electron_frohlich_coupling": null, "electron_polaron_binding_meV": null, "electron_polaron_mass_m_e": null, "hole_frohlich_coupling": null, "hole_polaron_binding_meV": null, "hole_polaron_mass_m_e": null, "mean_longitudinal_polar_phonon_meV": null}, "structure": {"origin_choice": 2, "cell": {"a": 5.663, "c": 10.441}, "sites": [["Au", "8c", 0, 0, 0], ["Zn", "4b", 0, 0.25, 0.625], ["O", "16f", 0.1947, 0.0571, 0.8411]], "relaxed_in": "r²SCAN", "starting_structure": "a guess, made by putting other elements into a structure that a learned potential had relaxed, and scaling its cell"}, "ground_state": {"method": "r²SCAN", "program": "dft", "energy_above_hull_meV_per_atom": 49, "magnetic_order": "none"}, "notes_on_the_results": {"notes": ["A polar vibration is so soft that the coupling depends on small errors in the forces. The lowest polar one lies at 25 cm⁻¹, and its kinetic energy is 87% Zn and 11% Au. Adding (2.5 meV)² to the square of each vibration's energy changes the coupling by more than our limit of 8%.", "ε∞ is 7.74 and ε₀ is too large to be sure of, and 1/ε∞ − 1/ε₀, as a mean over directions, is 0.0851. The longitudinal polar modes that screen most lie between 4 and 81 meV. One mean stands for them only roughly. Of all this, only ε∞ counts as a value.", "Electrons, at the zone-boundary point k = (0.5, 0, 0.5): the conductivity mass is 1.4, and α uses ⟨√m⟩² = 1.6. Summed over the polar modes, α is 3.65, and with a mean phonon of 16 meV the length √(ħ/2mω) is 12.4 Å. The polaron is bound by 60.5 meV, and its mass is 4.0. With the band's anisotropy, the coupling is taken to add to the polaron's mass as α = 4.27 would in a round band. By direction and band, the masses run from about 0.87 to 4.3 or more, so one mass stands for them only roughly. None of these numbers for the electrons counts as a value, since they rest on that soft vibration.", "Holes, at the zone-boundary point k = (0.5, 0, 0.5): the conductivity mass is 0.78, and α uses ⟨√m⟩² = 1.4. Summed over the polar modes, α is 3.68, and with a mean phonon of 15 meV the length √(ħ/2mω) is 13.6 Å. The polaron is bound by 57.9 meV, and its mass is 4.1. With the band's anisotropy, the coupling is taken to add to the polaron's mass as α = 5.57 would in a round band. By direction and band, the masses run from about 0.31 to 11 or more, so one mass stands for them only roughly. The polaron's mass is unsure, since at so strong a coupling it rises steeply with any error in α, and the carrier may trap itself. None of these numbers for the holes counts as a value, since they rest on that soft vibration, and since in r²SCAN another valley at a point near k = (0.56, 0.02, 0.04), or a flat stretch of the band, lies within 0.05 eV of their edge, and the model leaves that out.", "The remaining notes are on the crystal's structure and ground state.", "The crystal lies 49 meV per atom above another structure of this formula, one from our own calculations in space group C2/m."]}, "run_times": {"this_property": ["r²SCAN DFPT Γ-point phonons, permittivity and Born charges with their ground state (14 atoms, 5×5×5 k-mesh, further k-points of its own for the field's response): 43 s on 16 vCPUs (AMD EPYC).", "r²SCAN DFPT Γ-point phonons with their ground state (14 atoms, 432 k-points): 75 s on 16 vCPUs (AMD EPYC).", "r²SCAN single point with band energies (14 atoms, 4×4×4 k-mesh, bands at 189 k-points): 7 s on 16 vCPUs (AMD EPYC).", "r²SCAN single point with band energies, 2 runs (14 atoms, 4×4×4 k-mesh, bands at 18 k-points): 10 to 11 s each on 4 vCPUs (AMD EPYC).", "Together these used 35 vCPU-minutes."]}}